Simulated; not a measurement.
{"material": "amorphous Sb₁₂Te₅₄Se₃₄", "family": "selector and phase-change alloys", "design": {"base": "Te", "second": "Sb", "second_percent": 12, "third": "Se", "third_percent": 34, "fourth": null, "fourth_percent": 0}, "nominal_atomic_percent": {"Sb": 12.0, "Se": 34.0, "Te": 54.0}, "method": "One cell of this glass, which learned potentials quenched from the melt and DFT then relaxed. One cell's values scatter about the glass's. The melts were cooled under a load, which was chosen to bring six trial glasses near their measured densities. So fast a quench leaves more disorder than a real glass has, and the composition may really crystallise or unmix. VASP then calculated the cells in r²SCAN+rVV10 at one k-point, without spin. A cell counts as relaxed if no force is over 0.15 eV/Å. A learned potential proposes how the ions follow a strain or a field, and directions in which it slides are pinned. That can leave one cell's modulus a fifth too high. The moduli are Voigt's averages, an upper bound. Neighbours are counted within 0.4 Å of the sum of their covalent radii but not across four-membered rings, and their means are over the atoms. The mean bond length averages each kind of bond's median. The formation energy is from the elements' crystals and molecules, whose runs had their own cutoff and k-meshes, with no correction. The electrons' responses are plain r²SCAN's. The spectrum is of independent electrons on a finer mesh, with the empty bands raised by HSE06's shift. Tauc's line is fitted where α is 100,000 to 400,000 per cm. The index is at 1550 nm, from that spectrum alone. The index leaves out the defects' absorption, below the Tauc gap or under 0.25 eV in r²SCAN. A nearly gapless cell's index can be a fifth from the others'.", "check_against_measurements": {"summary": "Against measurements on chalcogenide films and glasses, this method's mean error, and its root-mean-square error in a change, were: density 3% low and 4% (32 cases, and 1 with no value); Young's modulus 14% low and 20% (32 cases); index 7% high and 11% (18 cases); dielectric constant κ 4% high and 24% (8 cases, and 2 with no value); Tauc gap 22% low and 29% (27 cases). Over amorphous materials of all sorts, they were 1% high and 2% for 50 bond lengths, and 1% high and 13% for 53 coordination numbers. Between like materials the Tauc gap did no better than predicting no change. There were too few cases to judge dielectric constant κ. No formation energy or thermal conductivity was compared.", "properties": {"density": {"bar": "met", "least_change_taken_as_resolved": "10%"}, "Young's modulus": {"bar": "missed, with an error in a change of 20%, against a bar of 13% and 44% for predicting no change", "least_change_taken_as_resolved": "22%"}, "refractive index": {"bar": "missed, with an error in a change of 11%, against a bar of 3.5% and 22% for predicting no change", "least_change_taken_as_resolved": "13%"}, "mean bond length": {"bar": "missed, with an error in a change of 2.7% among films, against a bar of 2% and 22% for predicting no change", "least_change_taken_as_resolved": "4%"}, "mean coordination number": {"bar": "missed, with an error in a change of 13% (15% among films), against a bar of 10% and 69% for predicting no change", "least_change_taken_as_resolved": "17%"}}, "failed": {"Tauc gap, between like materials": "an error in a change of 29%, against a bar of 9% and 24% for predicting no change"}}, "atoms_in_the_cell": {"Sb": 12, "Se": 34, "Te": 54}, "density_g_per_cm3": 5.399, "youngs_modulus_gpa": 18.967, "mean_coordination": 2.34, "mean_bond_length_angstrom": 2.708, "formation_energy_ev_per_atom": 0.034, "bulk_modulus_gpa": 14.81, "shear_modulus_gpa": 7.371, "failures": [], "structure_from_the_learned_potential": {"cubic_cell_side_angstrom": 14.915, "positions_angstrom": {"Sb": [[0.776, 13.848, 4.841], [8.548, 11.696, 3.605], [4.661, 14.015, 0.231], [9.466, 2.599, 9.623], [12.184, 9.82, 14.527], [14.599, 9.764, 3.685], [11.814, 13.888, 3.541], [8.293, 6.4, 10.064], [11.458, 4.175, 3.62], [11.426, 8.502, 10.918], [0.451, 8.137, 0.103], [1.791, 14.126, 12.65]], "Se": [[0.275, 0.617, 14.301], [1.287, 5.142, 9.158], [13.023, 11.641, 2.472], [3.621, 0.847, 13.501], [9.928, 9.923, 2.23], [12.159, 0.921, 12.763], [12.843, 9.5, 5.549], [13.606, 7.923, 2.05], [10.34, 12.633, 5.231], [14.673, 10.546, 14.247], [2.739, 8.535, 12.659], [7.333, 1.148, 9.098], [4.172, 10.95, 3.882], [5.256, 5.079, 9.291], [12.855, 6.22, 4.802], [10.788, 6.016, 10.499], [3.06, 14.437, 2.455], [12.244, 4.419, 1.143], [6.602, 0.727, 1.07], [12.407, 3.655, 7.762], [2.344, 9.221, 1.534], [13.544, 2.646, 4.448], [4.488, 9.718, 7.829], [6.459, 13.936, 4.077], [2.638, 12.078, 14.0], [1.408, 11.517, 5.887], [4.669, 4.805, 4.126], [13.35, 8.137, 9.157], [8.487, 4.6, 7.972], [7.476, 4.435, 11.66], [13.289, 13.971, 5.726], [11.343, 11.56, 12.751], [9.275, 13.374, 1.55], [12.518, 7.632, 13.112]], "Te": [[14.511, 2.076, 2.104], [13.664, 11.799, 11.436], [14.532, 10.3, 7.438], [7.154, 5.851, 4.367], [8.551, 1.931, 5.669], [6.616, 8.203, 1.684], [4.236, 10.967, 12.019], [8.213, 0.714, 13.356], [12.511, 13.201, 9.34], [5.985, 7.974, 13.938], [1.507, 11.053, 9.834], [7.052, 13.102, 13.117], [5.504, 2.802, 2.262], [11.068, 1.466, 7.555], [4.336, 7.017, 11.069], [8.823, 11.234, 0.147], [9.612, 7.667, 4.761], [13.064, 14.202, 14.603], [2.177, 7.532, 8.729], [5.927, 7.873, 6.263], [0.386, 1.747, 7.695], [8.36, 9.71, 6.076], [10.776, 11.183, 8.504], [0.389, 12.951, 2.163], [8.389, 12.107, 9.5], [10.739, 5.486, 6.739], [8.182, 4.968, 0.905], [3.962, 14.745, 7.069], [0.269, 4.446, 12.998], [5.894, 9.33, 9.997], [5.123, 13.362, 10.778], [3.258, 7.079, 2.841], [13.409, 3.762, 11.017], [5.568, 12.138, 5.718], [5.724, 1.395, 4.932], [9.747, 1.427, 3.285], [0.238, 5.068, 5.002], [1.728, 7.588, 5.194], [0.547, 8.48, 10.992], [5.3, 3.723, 14.458], [8.352, 14.255, 7.561], [1.437, 5.013, 1.94], [10.204, 14.849, 11.469], [2.616, 13.715, 9.302], [9.322, 4.113, 13.388], [2.517, 4.455, 11.298], [5.804, 10.921, 1.85], [3.042, 2.35, 7.85], [4.067, 5.834, 7.115], [10.555, 6.38, 1.405], [14.465, 1.271, 10.292], [8.193, 8.799, 12.484], [2.476, 2.045, 2.441], [3.41, 5.667, 14.669]]}}, "structure_relaxed_by_dft": {"cubic_cell_side_angstrom": 15.028, "positions_angstrom": {"Sb": [[0.774, 13.904, 5.048], [8.666, 11.61, 3.465], [4.47, 13.936, 0.335], [9.698, 2.513, 9.687], [12.344, 9.926, 14.939], [14.675, 9.827, 3.644], [11.902, 13.995, 3.577], [8.246, 6.204, 10.188], [11.682, 4.156, 3.765], [11.282, 8.49, 11.211], [0.527, 8.301, 14.97], [1.808, 14.164, 12.703]], "Se": [[0.181, 0.43, 14.392], [1.045, 5.363, 9.005], [13.271, 11.815, 2.488], [3.619, 0.724, 13.693], [10.242, 9.641, 2.547], [11.869, 1.133, 13.018], [12.937, 9.638, 5.53], [13.727, 8.027, 1.88], [10.342, 12.65, 5.147], [14.793, 10.759, 14.402], [2.779, 8.481, 12.707], [7.52, 1.24, 9.016], [4.104, 11.357, 4.444], [5.308, 5.07, 9.184], [13.103, 6.321, 4.797], [10.684, 5.961, 11.028], [3.085, 14.605, 2.559], [12.387, 4.25, 1.271], [6.58, 0.504, 1.063], [12.569, 3.827, 7.756], [2.468, 9.253, 1.395], [13.72, 2.586, 4.596], [5.065, 9.856, 7.985], [6.513, 14.097, 4.048], [2.69, 12.146, 14.039], [1.321, 11.551, 6.148], [4.874, 4.798, 3.882], [13.217, 8.16, 9.484], [8.695, 4.721, 8.008], [7.458, 4.102, 11.608], [13.341, 13.972, 5.79], [10.99, 11.577, 13.213], [9.468, 13.108, 1.439], [12.485, 7.786, 13.404]], "Te": [[14.39, 1.671, 2.282], [13.944, 12.401, 11.734], [14.473, 10.403, 7.516], [7.14, 6.055, 3.88], [8.467, 2.204, 5.42], [6.342, 8.549, 2.428], [4.297, 10.704, 11.848], [8.12, 0.341, 13.449], [12.904, 13.736, 9.517], [5.789, 8.783, 14.643], [0.979, 11.079, 10.297], [6.983, 12.863, 13.097], [5.416, 2.642, 1.941], [11.224, 1.617, 7.47], [4.258, 6.791, 11.038], [8.898, 11.155, 14.664], [9.864, 7.892, 4.407], [12.964, 14.307, 14.451], [2.186, 7.516, 8.534], [6.326, 8.144, 6.483], [0.317, 1.587, 7.853], [8.875, 9.666, 6.331], [11.355, 11.638, 8.594], [0.637, 13.034, 2.339], [8.795, 12.437, 9.315], [10.917, 5.672, 6.974], [8.174, 4.974, 0.837], [4.158, 0.116, 7.269], [0.348, 4.699, 13.013], [6.188, 9.275, 10.287], [5.339, 13.18, 10.539], [3.38, 7.022, 2.504], [13.57, 3.917, 11.063], [5.932, 12.473, 5.955], [5.783, 1.459, 4.785], [9.901, 1.46, 3.213], [0.361, 5.175, 4.937], [1.951, 7.559, 5.199], [0.328, 8.483, 11.069], [5.331, 3.811, 14.36], [8.565, 14.544, 7.407], [1.38, 5.099, 1.91], [10.189, 14.937, 11.498], [2.883, 14.031, 9.515], [9.127, 3.687, 13.504], [2.526, 4.511, 11.263], [5.206, 11.311, 2.145], [2.855, 2.586, 7.61], [4.081, 6.069, 6.967], [10.661, 6.207, 1.319], [14.894, 1.499, 10.575], [8.075, 8.525, 13.146], [2.179, 2.055, 2.273], [3.305, 5.633, 14.609]]}}, "run_times": ["melt and quench on a learned NEP in LAMMPS, and an anneal on PET-MAD-S 1.6, 6 runs (100 atoms): 1,033 to 1,471 s each on 4 vCPUs (AMD EPYC).", "r²SCAN+rVV10 relaxation in VASP, 6 runs (100 atoms): 1,465 to 3,945 s each on 16 vCPUs (AMD EPYC, Intel Xeon).", "a step, with no result, 4 runs: 115 to 6,119 s each on 16 vCPUs (AMD EPYC, Intel Xeon).", "r²SCAN+rVV10 elastic constants in VASP, 6 runs (100 atoms): 1,073 to 3,930 s each on 16 vCPUs (AMD EPYC).", "HSE06 levels in VASP, 4 runs (100 atoms): 220 to 370 s each on 16 vCPUs (AMD EPYC, Intel Xeon).", "r²SCAN optical spectrum in VASP, 4 runs (100 atoms): 606 to 1,070 s each on 16 vCPUs (AMD EPYC)."]}